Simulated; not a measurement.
{"formula": "MgCdSe2", "space_group": "P3m1", "property": "point defect", "of": {"defect": "Li on Cd's site"}, "method": {"name": "r²SCAN+rVV10 supercell at one k-point, searched from several starting structures in PBEsol, corrected for its size, and set against HSE06's band edges", "program": "VASP 6.6.1, with our DFT code for the band edges and the permittivity, and pydefect 0.10.1 for the correction", "known_error": "Twenty-four acceptors' levels were 0.26 eV from measured ones on average, and mostly too deep, and localised holes were up to 0.8 eV too deep; formation energies were 0.5 eV off for Schottky and Frenkel pairs, nearly all in halides, and a like calculation of neutral oxygen vacancies was 0.8 eV off."}, "notes": ["Charges from +1 to −1 were calculated, in a supercell of 48 atoms whose images lie 11.0 Å apart. There, at one mean-value k-point, away from Γ, VASP relaxed ten defect structures with PBEsol, and then, with r²SCAN+rVV10, the best at each charge that the defect held. A relaxation stops, often at its first step in the second functional, once it is predicted to gain under 4 meV more in the first or 8 meV in the second, and that gain is counted. One that runs out of steps may have up to 50 meV left. The size correction (after Kumagai and Oba) uses a static permittivity of 7.8 to 8.2 by axis.", "The remaining notes are on the crystal's structure and ground state.", "The gap in r²SCAN+rVV10 is typically 20 to 30% too narrow, by our tests."], "caution": "Some of these results are doubtful; see the notes after them.", "structure": {"cell": {"a": 4.262, "c": 6.922}, "sites": [["Mg", "1a", 0, 0, 0], ["Cd", "1b", "1/3", "2/3", 0.4932], ["Se", "1a", 0, 0, 0.6285], ["Se", "1b", "1/3", "2/3", 0.1111]], "relaxed_in": "r²SCAN+rVV10", "starting_structure": "a calculated one from the Open Quantum Materials Database"}, "values": {"host_band_gap_eV": 2.36, "stable_charges": [1, 0, -1], "transition_levels": [{"charges": "+1/0", "above_valence_band_eV": null, "below_conduction_band_eV": null}, {"charges": "0/-1", "above_valence_band_eV": 0.42, "below_conduction_band_eV": 1.95, "kind": "hole localised at the defect"}], "formation_energy_with_fermi_level_at_valence_band_top_eV": {"+1": 1.06, "0": 1.07, "-1": 1.49}, "formation_energy_with_fermi_level_in_mid_gap_eV": 0.3, "growth_for_these_energies": {"favours_the_defect": "most", "chemical_potentials_from_elements_at_0_K_eV": {"Li": -2.1, "Cd": -1.39}, "in_equilibrium_with": ["the phases into which the crystal would decompose, in its place", "solid CdSe from the Materials Project", "solid MgSe from the Materials Project", "solid Li₂Se from the Materials Project", "solid MgSe₂ from the Materials Project"]}, "unpaired_electrons": {"+1": 0, "0": 1, "-1": 0}, "capture_of_a_carrier": {"charge_before": 0, "captures": "electron", "zero_phonon_line_eV": 1.94, "relaxation_energy_eV": 0.58, "mean_phonon_energy_meV": 28, "huang_rhys_factor": 20.6, "classical_barrier_to_nonradiative_capture_eV": 0.8, "emission_peak_if_radiative_eV": 1.36, "emission_width_at_300_K_eV": 0.43}}, "ground_state": {"method": "r²SCAN+rVV10", "program": "our DFT code", "energy_above_hull_meV_per_atom": 13, "magnetic_order": "none"}, "notes_on_the_results": {"notes": ["Aligned by the mean electrostatic potential, HSE06's valence-band top lies 0.30 eV below r²SCAN+rVV10's, and its conduction-band bottom 0.18 eV above r²SCAN+rVV10's, whose gap is 1.88 eV with the supercell's settings. Unless it is said below, a deep level stays put while those edges move, so its depth changes by that edge's shift.", "The level (+1/0) isn't settled, since if the localised hole comes out too deep, it comes out too near the valence band. The crossing (+1/−1) doesn't depend on that, and lies 0.21 eV above the valence-band top. At the level (0/−1) the hole is localised on a single Se (one with 1 Li and 3 Mg neighbours). Its energy is taken from the orbital that it empties, in the distorted cell with that orbital filled, since r²SCAN would spread it out, and moves with the valence-band top from r²SCAN to HSE06.", "At a charge of −1, it has 4 Se at 2.53 Å, where Cd had 4 Se at 2.64 Å. At a charge of +1, it has 4 Se at 2.42 to 2.56 Å, where Cd had 4 Se at 2.64 Å, and lies 0.5 Å off the site, and 2 Se atoms have moved 0.9 to 1.0 Å off their sites, and two Se have formed a bond of 2.42 Å. At a charge of 0 the defect has the localised hole. 67% of its orbital is on one Se. The Se's bond to Li, of 2.53 Å, lengthens by 0.53 Å, and its 3 bonds to Mg, of 2.54 Å, lengthen by 0.10 Å. The Se moves 0.32 Å relative to those neighbours.", "These energies put the crystal 13 meV per atom above its competing phases of other formulas, which is within the functional's error, so it is taken as level with them, which narrows the chemical potentials' range or fixes them.", "At a charge of 0 the defect can capture an electron from the conduction-band bottom, which frees 1.94 eV. The atoms then move, by 3.7 amu^½ Å in mass-weighted distance, and give 0.58 eV to phonons, so the emission peaks at 1.36 eV. Of that relaxation, 0.12 eV is the correction for the cell's size, mostly for the ions' polarisation beyond it. The motion and its forces are only those within the cell. By the forces that set off that motion, the phonons' mean energy is 28 meV, and so the Huang–Rhys factor is 21. That makes the band 0.30 eV wide at half its height in the cold, and 0.43 eV at 300 K. The two states' parabolas cross 0.80 eV up, which is the classical barrier to capture without light. Any error in HSE06's gap passes into these energies. Stiff modes rule the phonons' mean energy, so the Huang–Rhys factor is a lower bound. In our tests in GaN, this method's emission peaks were 0.15 to 0.9 eV too low.", "These numbers aren't settled, and are only for information. Counted from the valence-band top, the runs put the level (+1/0) at 0.01 eV.", "With the Fermi level less than 0.88 eV below the conduction-band bottom its energy is below zero, so it would form until it had pushed the Fermi level back.", "The charge 0 is stable by only 0.21 eV, which is within this method's error, so it may not be stable at all. This Li has no valence electron left to give once the defect's charge is −1, so at +1 the further holes are on the host's atoms. Only the nearest neighbours are listed, so longer bonds may be left out."]}, "run_times": {"this_property": ["Our DFT code, r²SCAN single point, 2 runs (4 atoms): 7 s (108 k-points) and 9 s (450 k-points) on 4 vCPUs (AMD EPYC).", "Our DFT code, r²SCAN single point with band energies, 2 runs (4 atoms, 108 k-points): 6 s (bands at 3 k-points) and 8 s (bands at 69 k-points) on 4 vCPUs (AMD EPYC).", "Our DFT code, HSE06 single point (4 atoms, 108 k-points): 12 s on 16 vCPUs (Intel Xeon).", "Our DFT code, r²SCAN single point with band energies (4 atoms, 240 k-points, bands at 4 k-points): 10 s on 4 vCPUs (Intel Xeon).", "Our DFT code, r²SCAN DFPT Γ-point phonons, permittivity and Born charges with their ground state (4 atoms, 196 k-points, further k-points of its own for the field's response): 58 s on 4 vCPUs (Intel Xeon).", "pydefect, finite-size charge corrections, 15 runs: 2 to 3 s each on 4 vCPUs (AMD EPYC), summing to 33 s.", "Its runs, timed or not, include those on the perfect crystal, and any on an element, but not those behind its hull of competing phases."]}}